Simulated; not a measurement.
{"formula": "CaAgF3", "space_group": "Cmmm", "property": "band gap", "method": {"name": "HSE06, without phonons or spin–orbit coupling, but for the values that name the coupling", "program": "dft", "known_error": "In our tests on 80 compounds of Cu or Ag, HSE06 missed the measured gap by 0.35 eV on average, and was usually too narrow."}, "notes": ["Coordinates of k are in the reciprocal axes of the conventional cell."], "structure": {"cell": {"a": 8.273, "b": 11.245, "c": 3.499}, "sites": [["Ag", "2a", 0, 0, 0], ["Ag", "2b", 0.5, 0, 0], ["Ca", "4f", 0.25, 0.25, 0.5], ["F", "4j", 0, 0.1678, 0.5], ["F", "8p", 0.2116, 0.3714, 0]], "relaxed_in": "r²SCAN", "starting_structure": "a calculated one from the Alexandria database"}, "values": {"band_gap_eV": 3.59, "gap_type": "indirect", "valence_top_at": "zone-boundary point k = (0, 1, 0)", "conduction_bottom_at": "Γ", "least_direct_gap_eV": 3.79, "least_direct_gap_at": "Γ", "band_gap_with_spin_orbit_eV": 3.56}, "ground_state": {"method": "r²SCAN", "program": "dft", "energy_above_hull_meV_per_atom": 121, "band_gap_eV": 2.1, "magnetic_order": "none"}, "notes_on_the_results": {"notes": ["The gap with spin–orbit coupling is HSE06's, less the 0.03 eV that the coupling takes from the gap in r²SCAN on this structure.", "The remaining notes are on the crystal's structure and ground state.", "Another structure of this formula, one from Alexandria in space group Pnma, lies 52 meV per atom below the crystal."]}, "run_times": {"this_property": ["HSE06 single point with band energies (10 atoms, 64 k-points, bands at 2 k-points): 12 s on 16 vCPUs (AMD EPYC).", "r²SCAN+SOC single point with band energies (10 atoms, 72 k-points, with a search for the band edges over many further k-points): 10 s on 16 vCPUs (AMD EPYC).", "Together these used 5.9 vCPU-minutes.", "Of these, the runs added for a study of the band edges with spin–orbit coupling (methods run: r²SCAN+SOC) used 2.7 vCPU-minutes.", "A calculation may also rest on runs that weren't added for it."]}}